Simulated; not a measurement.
{"formula": "RbAgScCl5", "space_group": "C2/c", "property": "relaxed structure and formation energy", "method": {"name": "r²SCAN+rVV10", "program": "dft"}, "notes": ["A learned potential took the relaxation's first steps, and DFT finished it. No distortion of lower symmetry was looked for, except any that an order of spins or orbitals brings, so the crystal may be unstable against one.", "The hull is built from a list of measured and predicted phases of these elements, in the same method. Most of those were relaxed by a learned potential and then loosely by DFT, which in a few left the potential's cell as it was.", "In our tests the cohesive energies of 22 transition metals missed by 0.4 eV per atom on average, and a compound carries its elements' errors in proportion.", "A label such as Cl1 counts that element's sites, in the structure's order.", "The formation energy is relative to bcc Rb, fcc Ag, hcp Sc (ferromagnetic in r²SCAN+rVV10, unlike the real metal; the moments lower that metal by about 40 meV per Sc atom) and Cl₂ molecules.", "Our list of phases has no other structure of this formula, so none was compared.", "r²SCAN+rVV10 puts Cu's and Ag's filled d levels too high, so such a compound's gap is typically 1 to 2 eV too narrow, and can close."], "values": {"formation_energy_eV_per_atom": -1.998, "energy_above_hull_meV_per_atom": 44, "cohesive_energy_eV_per_atom": 3.84, "band_gap_eV": 2.93, "gap_is_direct": true, "least_direct_gap_eV": 2.93, "density_g_per_cm3": 3.14, "volume_Å3_per_atom": 27.44, "magnetic_order": "none", "dimensions_of_bonding": 3, "is_polar": false, "nearest_neighbours_Å": {"Sc–Cl": 2.46, "Ag–Cl": 2.56, "Rb–Cl": 3.22}, "neighbours": {"Rb": "9 Cl at 3.22 to 3.65 Å", "Ag": "4 Cl (2 at 2.56 and 2 at 2.58 Å) [AgCl₄, with angles of 95, 97, 120 and 125°]", "Sc": "6 Cl (2 at 2.46, 2 at 2.49 and 2 at 2.51 Å) [ScCl₆ octahedron, angles 85 to 95°]", "Cl1": "2 Sc at 2.51 Å (141° apart) and 1 Rb at 3.30 Å", "Cl2": "1 Sc at 2.46 Å, 1 Ag at 2.58 Å (Sc–Cl–Ag 133°) and 2 Rb at 3.22 and 3.59 Å", "Cl3": "1 Sc at 2.49 Å, 1 Ag at 2.56 Å (Sc–Cl–Ag 129°) and 2 Rb at 3.36 and 3.65 Å"}, "shortest_distances_of_other_pairs_Å": {"Rb–Ag": 3.81}, "lowest_mixture_of_other_formulas": [{"formula": "Rb3Sc2Cl9", "space_group": "R-3c", "share_of_atoms": 0.583, "formation_energy_eV_per_atom": -2.495, "structure_is_by_analogy": true}, {"formula": "AgCl", "space_group": "Fm-3m", "share_of_atoms": 0.25, "formation_energy_eV_per_atom": -0.673, "structure_is_from": "the Materials Project"}, {"formula": "ScCl3", "space_group": "R-3", "share_of_atoms": 0.167, "formation_energy_eV_per_atom": -2.51, "structure_is_from": "the Materials Project"}], "energy_above_that_mixture_meV_per_atom": 44}, "structure": {"cell": {"a": 8.108, "b": 11.925, "c": 9.434, "beta": 105.73}, "sites": [["Rb", "4e", 0, 0.3477, 0.25], ["Ag", "4e", 0, 0.6675, 0.25], ["Sc", "4a", 0, 0, 0], ["Cl", "4e", 0, 0.071, 0.25], ["Cl", "8f", 0.1003, 0.1892, 0.5867], ["Cl", "8f", 0.1965, 0.4406, 0.9646]], "relaxed_in": "r²SCAN+rVV10", "before_relaxation": {"source": "a calculated one from the Alexandria database", "space_group": "C2/c", "cell": {"a": 8.565, "b": 12.3, "c": 9.774, "beta": 109.83}, "sites": [["Rb", "4e", 0, 0.3375, 0.25], ["Ag", "4e", 0, 0.6862, 0.25], ["Sc", "4a", 0, 0, 0], ["Cl", "4e", 0, 0.0574, 0.25], ["Cl", "8f", 0.0936, 0.189, 0.5794], ["Cl", "8f", 0.2034, 0.4447, 0.9387]]}}, "notes_on_the_results": {"notes": ["Through its 4 Cl, Ag shares corners with 4 Sc. Through its 6 Cl, Sc shares corners with 4 Ag and 2 Sc (Sc–Cl–Sc 141°). That count leaves out Rb.", "No moments survive from a start with parallel spins.", "The band gap is direct, at Γ."], "on_the_method": {"known_error": "On compounds with a large volume per atom in our tests, it missed measured formation enthalpies by 0.06 eV per atom and volumes by 1.7% on average. Its competing phases and elements may have used any of our builds. Put on one zero, their energies agreed within 0.13 meV per atom in nine of ten, but about one magnetic run in fifty ended in another state."}}, "run_times": {"relaxation_and_ground_state": ["The learned potential PET-MAD, first guess at the structure, which DFT may not use (16 atoms): 13 s on 4 vCPUs (AMD EPYC).", "r²SCAN+rVV10 single point, 2 runs (16 atoms): 8 s (3×3×3 k-mesh, spin-polarised) and 10 s (100 k-points) on 16 vCPUs (Intel Xeon).", "r²SCAN+rVV10 relaxation (16 atoms, 3×3×3 k-mesh, 6 steps): 9 s on 16 vCPUs (Intel Xeon).", "r²SCAN+rVV10 single point with band energies (16 atoms, 24 k-points, bands at 55 k-points): 15 s on 16 vCPUs (Intel Xeon).", "r²SCAN+rVV10 single point with band energies (16 atoms, 24 k-points, bands at 5 k-points): 17 s on 4 vCPUs (Intel Xeon).", "Together these used 13 vCPU-minutes."]}}